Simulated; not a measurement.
{"formula": "Ti3TaPd2", "space_group": "P4/mmm", "property": "altermagnetism and spin splitting", "method": {"name": "r²SCAN", "program": "dft", "known_error": "Its classing of a given order agreed with a second analysis for all 137 antiferromagnets in our tests, so it is as sure as the calculated order and structure."}, "notes": ["The values leave out spin–orbit coupling.", "The remaining notes are on the crystal's structure and ground state.", "r²SCAN can give a metal moments that are too large, or that the real one lacks, and can choose the wrong order."], "caution": "The crystal's structure or ground state is in some doubt; see the notes after the results.", "values": {"is_altermagnet": false, "largest_spin_moment_within_a_sphere_μB": 0.78}, "structure": {"cell": {"a": 3.011, "c": 10.791}, "sites": [["Ti", "1a", 0, 0, 0], ["Ti", "2g", 0, 0, 0.3242], ["Ta", "1d", 0.5, 0.5, 0.5], ["Pd", "2h", 0.5, 0.5, 0.1698]], "relaxed_in": "r²SCAN", "starting_structure": "a calculated one from the Alexandria database"}, "ground_state": {"method": "r²SCAN", "program": "dft", "energy_above_hull_meV_per_atom": 46, "magnetic_order": "antiferromagnetic", "kind_of_order_is_decided_in_this_method": false}, "notes_on_the_results": {"notes": ["In the calculated order, spins are opposed in 1/4 of the Ti1–Ti1 pairs at 3.01 Å and in half at 4.26 Å. An element's sites are numbered as they come in the structure. The real crystal's pattern can be another.", "It isn't an altermagnet, since a translation takes one spin's atoms to the other's, which makes the two spins' bands the same at every k-point. None of the orders that were searched is one.", "The remaining notes are on the crystal's structure and ground state.", "The magnetic order is undecided, since the lowest states are too close to rank with confidence.", "In its magnetic order, a distortion shifts atoms by up to 0.09 Å, which is averaged out in the structure that is given."]}}